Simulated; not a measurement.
{"formula": "Rh2TiSb", "space_group": "I4/mmm", "property": "plasma frequency and Fermi velocity", "method": {"name": "r²SCAN", "program": "The DFT code and BoltzTraP2 26.3.1", "known_error": "In our tests on 28 metals, its plasma frequencies missed the measured ones by 13% in the median and were mostly too high, most of all in the magnets Fe and FeSn, at 1.7 and 2.6 times the measured."}, "notes": ["BoltzTraP2 interpolated the bands from 1363 irreducible k-points. The sums over the Fermi surface are at 300 K, without spin–orbit coupling, averaged over magnetic domains. The plasma frequency is Drude's, unscreened. All electrons are taken to have one mean free path λ, which isn't calculated. Correlations that make electrons heavier are left out.", "These are the figures of the magnetic order that is given, and can change much with that order."], "caution": "The crystal's structure or ground state is in some doubt; see the notes after the results.", "structure": {"cell": {"a": 4.04, "c": 7.632}, "sites": [["Rh", "4d", 0, 0.5, 0.25], ["Ti", "2a", 0, 0, 0], ["Sb", "2b", 0, 0, 0.5]], "relaxed_in": "r²SCAN", "starting_structure": "a calculated one from the Alexandria database"}, "values": {"plasma_frequency_eV": 2.95, "rms_fermi_velocity_1e5_m_per_s": 3.37, "resistivity_times_mean_free_path_1e-16_ohm_m2": 21.9, "lowest_plasma_frequency_eV": 2.71, "highest_plasma_frequency_eV": 3.37, "resistivity_times_mean_free_path_along_best_axis_1e-16_ohm_m2": 20.2, "resistivity_times_mean_free_path_along_worst_axis_1e-16_ohm_m2": 22.9}, "ground_state": {"method": "r²SCAN", "program": "dft", "energy_above_hull_meV_per_atom": 122, "magnetic_order": "antiferromagnetic", "kind_of_order_is_decided_in_this_method": false}, "notes_on_the_results": {"notes": ["The plasma frequency is 2.71 eV in the ab plane and 3.37 along c, with a root mean square of 2.95. On their own k-mesh, these sums have 0.46 states per eV and atom at the Fermi level.", "The resistivity times λ is 22.9 × 10⁻¹⁶ Ω m² in the ab plane and 20.2 along c, with a harmonic mean of 21.9.", "The remaining notes are on the crystal's structure and ground state.", "The magnetic order is undecided, since the lowest states are too close to rank with confidence. Only some starts reach its moments, and DFT often gives such a metal moments that the real one lacks, so this one's may not be real."]}, "run_times": {"this_property": ["r²SCAN single point with band energies, 6 runs (8 atoms, 1,728 k-points, spin-polarised): from 49 s (bands at 163 k-points) to 79 s (bands at 681 k-points) on 16 vCPUs (Intel Xeon), summing to 6.1 min.", "BoltzTraP2, band interpolation and Boltzmann transport, 3 runs (8 atoms, 12 bands): from 5 s (163 irreducible k-points) to 16 s (1,363 irreducible k-points) on 4 vCPUs (AMD EPYC), summing to 29 s.", "Together these used 99 vCPU-minutes."]}}